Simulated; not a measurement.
{"formula": "AsTe", "space_group": "Fm-3m", "property": "Raman spectrum", "method": {"name": "harmonic modes at Γ, from force constants by displacements in r²SCAN+rVV10", "program": "The DFT code, with our own scripts for the modes and their symmetries", "known_error": "In our tests on 8 metals, half of 23 measured Raman lines were met within 2.1%, but three were 13 to 15% off."}, "notes": ["The k-points can move a metal's low modes far: in our tests a denser mesh raised one by half in one metal, and made a large imaginary one real in another.", "The values leave out spin–orbit coupling.", "The remaining notes are on the crystal's structure and ground state.", "A real form can lie above another if it is made at high pressure or temperature. DFT can also misrank two forms, as r²SCAN puts rutile above anatase, and hcp Co above bcc."], "caution": "The crystal's structure or ground state is in some doubt; see the notes after the results.", "values": {"lines_allowed_by_symmetry": 0, "strongest_line_cm-1": null, "strongest_line_percent_of_area": null, "strongest_line_efficiency_1e-9_per_cm_per_sr": 0, "total_efficiency_1e-9_per_cm_per_sr": 0, "lines": [], "optical_modes_by_where_symmetry_allows_them": {"infrared": "T1u"}}, "structure": {"cell": {"a": 5.875}, "sites": [["As", "4a", 0, 0, 0], ["Te", "4b", 0.5, 0.5, 0.5]], "relaxed_in": "r²SCAN+rVV10", "starting_structure": "a calculated one from the Materials Project"}, "ground_state": {"method": "r²SCAN+rVV10", "program": "dft", "energy_above_hull_meV_per_atom": 125, "magnetic_order": "none"}, "notes_on_the_results": {"notes": ["There is no first-order Raman line. Weaker scattering by pairs of phonons isn't calculated.", "A separate calculation of its harmonic spectrum, by frozen waves, found no imaginary mode at its own wavevectors.", "The remaining notes are on the crystal's structure and ground state.", "Another structure of this formula, one built by analogy with a form of SbTe, in space group P-3m1, whose strongest bonds, judged by their lengths, form layers, lies 88 meV per atom below the crystal."]}, "run_times": {"this_property": ["r²SCAN+rVV10 finite-difference Γ-point phonons with their ground state (2 atoms, 16×16×16 k-mesh): 14 s on 16 vCPUs (AMD EPYC)."]}}